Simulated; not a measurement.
{"formula": "Li2BiWO6", "space_group": "R3", "property": "relaxed structure and formation energy", "method": {"name": "r²SCAN", "program": "dft", "known_error": "On oxides and halides in our tests, it missed measured formation enthalpies by 0.07 eV per atom and volumes by 1% on average. Its competing phases and elements may have used any of our builds. Put on one zero, their energies agreed within 0.13 meV per atom in nine of ten, but about one magnetic run in fifty ended in another state."}, "notes": ["A learned potential took the relaxation's first steps, and DFT finished it. No distortion of lower symmetry was looked for, except any that an order of spins or orbitals brings, so the crystal may be unstable against one.", "The values with spin–orbit coupling rest on a further run, with no atom moved. All the others leave it out. In our tests on four compounds of Pb, formation energies lay 0.12 eV per atom below measured enthalpies on average without the coupling, and 0.03 below with it.", "The hull is built from a list of measured and predicted phases of these elements, in the same method. Most of those were relaxed by a learned potential and then loosely by DFT, which in a few left the potential's cell as it was.", "In our tests the cohesive energies of 22 transition metals missed by 0.4 eV per atom on average, and a compound carries its elements' errors in proportion.", "Without spin–orbit coupling, which lowers free atoms of Tl, Pb, Bi and Po, the cohesive energy is too high.", "The states at the Fermi level are averaged over about 0.1 eV.", "A label such as Li1 counts that element's sites, in the structure's order.", "The formation energy is relative to bcc Li, rhombohedral Bi, bcc W and O₂ molecules.", "Our list of phases has no other structure of this formula, so none was compared."], "structure": {"cell": {"a": 5.251, "c": 14.162}, "sites": [["Li", "3a", 0, 0, 0], ["Li", "3a", 0, 0, 0.4917], ["Bi", "3a", 0, 0, 0.7148], ["W", "3a", 0, 0, 0.2093], ["O", "9b", 0.0072, 0.7149, 0.1172], ["O", "9b", 0.0128, 0.3123, 0.2748]], "relaxed_in": "r²SCAN", "before_relaxation": {"source": "a calculated one from the Alexandria database", "space_group": "R3", "cell": {"a": 5.35, "c": 14.391}, "sites": [["Li", "3a", 0, 0, 0], ["Li", "3a", 0, 0, 0.4983], ["Bi", "3a", 0, 0, 0.718], ["W", "3a", 0, 0, 0.2133], ["O", "9b", 0.0036, 0.7119, 0.1261], ["O", "9b", 0.015, 0.3133, 0.2828]]}}, "values": {"formation_energy_eV_per_atom": -1.933, "energy_above_hull_meV_per_atom": 96, "cohesive_energy_eV_per_atom": 4.98, "band_gap_eV": 0.0, "states_at_fermi_level_per_eV_per_atom": 0.22, "unenhanced_sommerfeld_coefficient_mJ_per_K2_per_mol_of_atoms": 0.52, "density_g_per_cm3": 7.41, "volume_Å3_per_atom": 11.27, "magnetic_order": "none", "formation_energy_with_spin_orbit_eV_per_atom": -1.877, "band_gap_with_spin_orbit_eV": 0.0, "states_at_fermi_level_with_spin_orbit_per_eV_per_atom": 0.22, "dimensions_of_bonding": 3, "is_polar": true, "nearest_neighbours_Å": {"W–O": 1.86, "Li–O": 1.94, "Bi–O": 2.14}, "neighbours": {"Li1": "6 O (3 at 2.05 and 3 at 2.25 Å) [LiO₆ octahedron, angles 71 to 105°]", "Li2": "6 O (3 at 1.94 and 3 at 2.42 Å) [LiO₆ octahedron, uneven bonds, angles 75 to 111°]", "Bi": "6 O (3 at 2.14 and 3 at 2.33 Å) [BiO₆ octahedron, angles 83 to 101°]", "W": "6 O (3 at 1.86 and 3 at 2.00 Å) [WO₆ octahedron, angles 82 to 97°]", "O1": "2 Li at 1.94 and 2.25 Å, 1 W at 2.00 Å and 1 Bi at 2.14 Å", "O2": "1 W at 1.86 Å, 2 Li at 2.05 and 2.42 Å and 1 Bi at 2.33 Å"}, "shortest_distances_of_other_pairs_Å": {"Li–W": 2.96, "Li–Bi": 3.11, "Li–Li": 3.77, "Bi–W": 3.79}, "lowest_mixture_of_other_formulas": [{"formula": "Li4WO5", "space_group": "P-1", "share_of_atoms": 0.5, "formation_energy_eV_per_atom": -2.394, "structure_is_by_analogy": true}, {"formula": "Bi2WO6", "space_group": "Pca2_1", "share_of_atoms": 0.45, "formation_energy_eV_per_atom": -1.844, "structure_is_from": "the Materials Project"}, {"formula": "O2", "space_group": "C2/m", "share_of_atoms": 0.05, "formation_energy_eV_per_atom": -0.028, "structure_is_from": "the Materials Project"}], "energy_above_that_mixture_meV_per_atom": 96}, "notes_on_the_results": {"notes": ["Through its 6 O, Li1 shares a face with 1 W, edges with 3 Bi, and corners with 6 Li (Li–O–Li 122 to 128°) and 3 W. Through its 6 O, Li2 shares a face with 1 Bi, edges with 3 W, and corners with 6 Li (Li–O–Li 122 to 128°) and 3 Bi. Through its 6 O, Bi shares a face with 1 Li, edges with 3 Li, and corners with 3 Li and 6 W. Through its 6 O, W shares a face with 1 Li, edges with 3 Li, and corners with 3 Li and 6 Bi.", "No lower state came from starting with parallel spins."]}, "run_times": {"relaxation_and_ground_state": ["The learned potential PET-MAD, first guess at the structure, which DFT may not use (10 atoms): 14 s on 4 vCPUs (AMD EPYC).", "r²SCAN single point, 4 runs (10 atoms): from 8 s (196 k-points, light settings) to 16 s (196 k-points, spin-polarised, light settings) on 4 vCPUs (Intel Xeon), summing to 53 s.", "r²SCAN single point (10 atoms, 800 k-points): 10 s on 16 vCPUs (Intel Xeon).", "r²SCAN relaxation (10 atoms, 7×7×7 k-mesh, 10 steps): 15 s on 16 vCPUs (Intel Xeon).", "r²SCAN single point with band energies (10 atoms, 432 k-points, bands at 350 k-points): 18 s on 16 vCPUs (Intel Xeon).", "r²SCAN single point with density of states (10 atoms, 196 k-points, 1,568-point k-mesh for the density of states): 14 s on 16 vCPUs (Intel Xeon).", "r²SCAN+SOC single point with density of states (10 atoms, 196 k-points, 1,568-point k-mesh for the density of states): 24 s on 16 vCPUs (Intel Xeon).", "Together these used 26 vCPU-minutes."]}}